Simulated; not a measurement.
{"formula": "NbMo7", "space_group": "P4/mmm", "property": "surface energy and work function", "of": {"face": "(0 0 1)", "termination": "half a plane of NbMo, with 2 Mo at 1.60 Å beneath it as cut"}, "method": {"name": "r²SCAN on a slab", "program": "dft", "known_error": "In our r²SCAN tests, work functions were 0.2 eV too low on average and up to 0.7 (37 faces of 16 crystals), and five elements' mean surface energies within 21% of measurement; compounds' are untested."}, "notes": ["The surface stress is rough: in our test on one face of a metal, it went from 0.8 to 1.9 N/m with the mesh and the thickness.", "The cut leaves half of one plane on each side, and a face that ends in a whole plane can have very different values.", "The cut breaks 34.9 Mo–Mo (2.75 to 3.20 Å) and 34.9 Nb–Mo (2.75 to 3.17 Å) bonds per nm², for the two new faces together.", "The slab is bare and stoichiometric. A learned potential (PET-OMat) chose its cut and starting positions, from which r²SCAN relaxed it. A reconstruction may have been missed, and no other thickness was tried."], "values": {"surface_energy_J_per_m2": 3.55, "work_function_eV": 3.48, "tensile_surface_stress_averaged_over_directions_N_per_m": 2.1, "outer_atoms_move_out_from_slab_middle_A": {"Nb": -0.14, "Mo": -0.26}}, "structure": {"cell": {"a": 4.479, "c": 6.34}, "sites": [["Nb", "1a", 0, 0, 0], ["Mo", "1b", 0, 0, 0.5], ["Mo", "1c", 0.5, 0.5, 0], ["Mo", "1d", 0.5, 0.5, 0.5], ["Mo", "4i", 0, 0.5, 0.2526]], "relaxed_in": "r²SCAN", "starting_structure": "a calculated one from the Open Quantum Materials Database", "slab": {"atoms": 32, "thickness_A": 12.7, "surface_cell": {"a": 4.48, "b": 8.96, "gamma": 90.0}}}, "ground_state": {"method": "r²SCAN", "program": "dft", "energy_above_hull_meV_per_atom": 0, "magnetic_order": "none"}, "notes_on_the_results": {"notes": ["Another cut of this face gives 3.53 J/m², as the mean of its two sides."]}, "run_times": {"this_property": ["The learned potential PET-OMat, first guess at the structure, which DFT may not use (8 atoms): 8 s on 4 vCPUs (AMD EPYC).", "The learned potential PET-OMat, screening and relaxations of candidate slabs, 3 runs (at most 112 atoms): from 32 s (1 face) to 2.3 min (13 faces) on 16 vCPUs (AMD EPYC), summing to 3.5 min.", "r²SCAN relaxation in a fixed cell, 6 runs (cell with vacuum): from 32 s (16 atoms, 81 k-points, 4 steps) to 3.0 min (48 atoms, 25 k-points, 6 steps) on 16 vCPUs (Intel Xeon), summing to 7.7 min.", "r²SCAN single point, 7 runs: from 42 s (16 atoms, 1,001 k-points) to 4.2 min (48 atoms, 49 k-points, cell with vacuum) on 16 vCPUs (Intel Xeon), summing to 11 min.", "r²SCAN single point, 4 runs: from 31 s (8 atoms, 1,859 k-points) to 66 s (8 atoms, 1,638 k-points) on 4 vCPUs (Intel Xeon), summing to 3.4 min.", "Together these used 6.2 vCPU-hours.", "These runs were for 6 cuts of its faces together."]}}